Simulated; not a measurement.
{"formula": "Ag3SbSe4", "space_group": "I-42m", "property": "Seebeck coefficient against doping and temperature", "of": {"carriers": "holes"}, "method": {"name": "Boltzmann equation at a constant relaxation time, on HSE06's bands with spin–orbit coupling", "program": "The DFT code and BoltzTraP2 26.3.1", "known_error": "In our tests on five undoped semimetals at 300 K, it had the wrong sign in two, and missed the measured coefficients by 8 to 79 μV/K, while it gave another, Fe₂VAl, a false gap of about 1 eV. In later tests with the DFT code on ScAs and WSi₂, whose bands overlap by over 1 eV, it had the right signs, and missed their small coefficients by up to 7 μV/K. In our tests on 16 doped crystals with gaps under 1 eV in r²SCAN, it missed 66 measured coefficients by 20 μV/K in the median, and nine in ten by under 70. Our tests had bands that were fitted to HSE06's levels at fewer k-points."}, "notes": ["The undoped values hang on the gap, and the coefficient above all on the assumption that electrons and holes have the same relaxation time. At 300 K they hold only for a perfect crystal, since a real one's defects can outnumber so few carriers.", "Each mass is that of one parabolic band with as many holes and the same conductivity or Seebeck coefficient. Those are of the holes alone, and count the undoped crystal's own among them.", "The values without an axis are for grains of all orientations side by side.", "While one sign of carrier conducts, the coefficient depends on how the relaxation time changes with energy, and not on its length. The second set of values has scattering in proportion to the density of states, which in doped crystals missed measurements by more, nearly always falling short, and sometimes had the wrong sign.", "Doping only moves the Fermi level in the static crystal's bands, which is crude at 10²¹ per cm³. Phonon drag and polarons are left out, and whether the crystal can be so doped or so heated isn't calculated.", "The remaining notes are on the crystal's structure and ground state.", "r²SCAN+rVV10 puts Cu's and Ag's filled d levels too high, so such a compound's gap is typically 0.6 to 1.1 eV too narrow, and can close."], "caution": "Some of these results are doubtful; see the notes after them.", "structure": {"cell": {"a": 6.04, "c": 11.898}, "sites": [["Ag", "2a", 0, 0, 0], ["Ag", "4d", 0, 0.5, 0.25], ["Sb", "2b", 0, 0, 0.5], ["Se", "8i", 0.2414, 0.2414, 0.3765]], "relaxed_in": "r²SCAN+rVV10", "starting_structure": "a calculated one from the Alexandria database"}, "values": {"net_doping_per_cm3": [1e+18, 1e+19, 1e+20, 1e+21], "seebeck_coefficient_microvolt_per_K": {"300 K": [502, 307, 139, 57], "600 K": [448, 421, 238, 107], "900 K": [-101, 377, 305, 146]}, "seebeck_coefficient_with_scattering_by_density_of_states_microvolt_per_K": {"300 K": [439, 245, 81, 19], "600 K": [-398, 259, 155, 38], "900 K": [-249, -284, 155, 62]}, "seebeck_coefficient_by_axis_microvolt_per_K": {"a": {"300 K": [503, 308, 140, 57], "600 K": [447, 423, 240, 109], "900 K": [-104, 377, 307, 148]}, "c": {"300 K": [500, 305, 138, 55], "600 K": [450, 418, 235, 103], "900 K": [-95, 376, 300, 142]}}, "conductivity_over_relaxation_time_1e18_per_ohm_m_s": {"300 K": [0.041, 0.4, 3.8, 32], "600 K": [0.044, 0.37, 3.6, 31], "900 K": [0.28, 0.39, 3.2, 29]}, "conductivity_over_relaxation_time_by_axis_1e18_per_ohm_m_s": {"a": {"300 K": [0.039, 0.39, 3.7, 32], "600 K": [0.042, 0.35, 3.5, 31], "900 K": [0.28, 0.38, 3.2, 28]}, "c": {"300 K": [0.044, 0.44, 4.1, 34], "600 K": [0.046, 0.39, 3.8, 32], "900 K": [0.29, 0.4, 3.4, 29]}}, "undoped_seebeck_coefficient_microvolt_per_K": {"300 K": -583, "600 K": -274, "900 K": -171}, "undoped_seebeck_coefficient_with_scattering_by_density_of_states_microvolt_per_K": {"300 K": -744, "600 K": -355, "900 K": -227}, "undoped_seebeck_coefficient_by_axis_microvolt_per_K": {"a": {"300 K": -589, "600 K": -277, "900 K": -174}, "c": {"300 K": -572, "600 K": -270, "900 K": -165}}, "undoped_conductivity_over_relaxation_time_1e18_per_ohm_m_s": {"300 K": 0.0002, "600 K": 0.045, "900 K": 0.34}, "undoped_conductivity_over_relaxation_time_by_axis_1e18_per_ohm_m_s": {"a": {"300 K": 0.00019, "600 K": 0.044, "900 K": 0.33}, "c": {"300 K": 0.0002, "600 K": 0.046, "900 K": 0.34}}, "undoped_carriers_of_each_sign_per_cm3": {"300 K": 560000000000000.0, "600 K": 1.6e+17, "900 K": 1.6e+18}, "fermi_level_below_the_valence_band_top_eV": {"300 K": [-0.08, -0.02, 0.06, 0.25], "600 K": [-0.23, -0.11, 0.02, 0.23], "900 K": [-0.35, -0.23, -0.04, 0.2]}, "conductivity_mass_in_electron_masses": {"300 K": [0.7, 0.7, 0.74, 0.87], "600 K": [0.77, 0.77, 0.79, 0.9], "900 K": [0.85, 0.85, 0.87, 0.98]}, "seebeck_mass_in_electron_masses": {"300 K": [1.1, 1.1, 1.2, 1.9], "600 K": [1.3, 1.3, 1.4, 1.9], "900 K": [1.6, 1.6, 1.7, 1.9]}, "highest_power_factor_over_relaxation_time_1e10_W_per_m_K2_s": {"300 K": 10, "600 K": 36, "900 K": 61}, "doping_at_that_power_factor_per_cm3": {"300 K": 1e+21, "600 K": 1e+21, "900 K": 1e+21}, "seebeck_coefficient_at_that_power_factor_microvolt_per_K": {"300 K": 57, "600 K": 107, "900 K": 146}, "with_a_coefficient_of_at_least_100_microvolt_per_K": {"highest_power_factor_over_relaxation_time_1e10_W_per_m_K2_s": {"300 K": 8.1}, "doping_at_that_power_factor_per_cm3": {"300 K": 2e+20}, "seebeck_coefficient_at_that_power_factor_microvolt_per_K": {"300 K": 102}}, "gap_of_these_bands_eV": 0.46}, "ground_state": {"method": "r²SCAN+rVV10", "program": "dft", "energy_above_hull_meV_per_atom": 52, "magnetic_order": "none"}, "notes_on_the_results": {"notes": ["HSE06's levels were calculated at every k-point. A rough fit to them, from r²SCAN's bands, served only to choose the first of those k-points.", "The bands have a gap of 0.46 eV, against next to no gap or overlap in r²SCAN with spin–orbit coupling. HSE06 was made self-consistent on a thin k-mesh, which can widen a narrow gap by about 0.05 eV.", "Within 0.3 eV of their top, the valence bands have maxima at Γ (one valley, shared by 2 bands) and at Γ (one valley, 0.26 eV lower).", "The sums count the calculated bands' states within 1.2 eV of the band edges, with BoltzTraP2's limit on the Fermi function's argument (fd._FD_XMAX) set to 60. For the second set, our script finds the mean squared velocity at each energy in bins of 0.005 meV, on up to eight randomly shifted k-meshes.", "BoltzTraP2 interpolated the bands from 135 k-points that symmetry leaves distinct, and misses further points near the edges by about 1 meV. As a check, the sums were repeated with those further points in the interpolation, with other random shifts. That changes the given tables of Seebeck coefficients and conductivities by 1% or less, with a coefficient's size taken as at least 86 μV/K and at most 500.", "If the real crystal has a gap, even HSE06 may leave it too narrow or closed, since the structure was relaxed without one, which can move the bonds that set it.", "The undoped crystal's own electrons and holes change the coefficient by 10 μV/K or more up to 10¹⁸ per cm³ at 600 K and up to 10¹⁹ at 900 K, and the second set's often at heavier doping and lower temperature too. Those values, of which some even have their sign reversed, hang on the gap, and on giving electrons and holes the same relaxation time.", "The highest power factor is sought among the dopings of 10¹⁷ to 10²¹ per cm³ that give the coefficient the carriers' own sign, and leave the Fermi level within 0.5 eV of the gap. At 300, 600 and 900 K it is still rising at one of those limits. At 300 K its coefficient is under 100 μV/K in size, so the carriers' own conduction of heat would leave a poor thermoelectric."]}, "run_times": {"this_property": ["r²SCAN single point, 2 runs (8 atoms): 9 s (75 k-points) and 23 s (432 k-points) on 4 vCPUs (AMD EPYC).", "r²SCAN single point with band energies, 2 runs (8 atoms, 200 k-points): 16 s (bands at 20 k-points) and 41 s (bands at 112 k-points) on 4 vCPUs (AMD EPYC).", "r²SCAN single point with band energies (8 atoms, 200 k-points, bands at 301 k-points): 26 s on 16 vCPUs (AMD EPYC).", "r²SCAN+SOC single point with band energies, 7 runs (8 atoms, 245 k-points): from 20 s (bands at 5 k-points) to 50 s (bands at 86 k-points) on 16 vCPUs (AMD EPYC), summing to 3.7 min.", "Gaussian-process model of a hybrid's correction to the bands, 5 runs: 2 to 3 s each on 4 vCPUs (AMD EPYC), summing to 11 s.", "HSE06+SOC single point with band energies, 7 runs (8 atoms, 16 k-points, light settings): from 3.5 min (bands at 12 k-points) to 32 min (bands at 109 k-points) on 16 vCPUs, summing to 81 min.", "BoltzTraP2, band interpolation and Boltzmann transport, 2 runs (8 atoms, 10 bands): 25 s (167 irreducible k-points) and 27 s (135 irreducible k-points) on 4 vCPUs (AMD EPYC).", "BoltzTraP2, band interpolation and search for valleys (8 atoms, 10 bands, 135 irreducible k-points): 14 s on 4 vCPUs (AMD EPYC).", "Together these used 23 vCPU-hours."]}}